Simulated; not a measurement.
{"formula": "BaCl2F8", "space_group": "I-4", "property": "spin–orbit splittings at the band edges", "method": {"name": "r²SCAN with spin–orbit coupling", "program": "dft", "known_error": "In our tests on 11 semiconductors with no atom heavier than tellurium, r²SCAN's split-off energies were typically 5% under the measured ones (in Carrier and Wei, arXiv:cond-mat/0403409), while its gaps are usually too narrow, and its spin splittings have had only one test against measurement (Sakano et al., arXiv:1205.3005)."}, "notes": ["The bands, and so the gap, were made self-consistent with spin–orbit coupling, with no atom moved.", "Coordinates of k are in the reciprocal axes of the conventional cell.", "The remaining notes are on the crystal's structure and ground state.", "The gap of a halide in r²SCAN is typically 25 to 35% too narrow, by our tests."], "structure": {"cell": {"a": 9.378, "c": 7.88}, "sites": [["Ba", "2a", 0, 0, 0], ["Ba", "2c", 0, 0.5, 0.25], ["Cl", "8g", 0.1569, 0.2222, 0.6329], ["F", "8g", 0.0152, 0.8094, 0.7171], ["F", "8g", 0.0543, 0.7862, 0.26], ["F", "8g", 0.0985, 0.3824, 0.5381], ["F", "8g", 0.1593, 0.2538, 0.0473]], "relaxed_in": "r²SCAN", "starting_structure": "a guess, made by putting other elements into another crystal's structure, and relaxing or resizing it with learned potentials"}, "values": {"r²SCAN_gap_without_the_coupling_eV": 3.97, "r²SCAN_gap_with_the_coupling_eV": 3.97, "valence_top_at": "near k = (0.83, 0, 0)", "conduction_bottom_at": "near k = (0, 0, 0.58)", "valence_spin_splitting_meV": 2, "valence_spin_splitting_coefficient_α_eV_Å": "under 0.05", "conduction_spin_splitting_meV": 0}, "ground_state": {"method": "r²SCAN", "program": "dft", "energy_above_hull_meV_per_atom": 0, "magnetic_order": "none"}, "notes_on_the_results": {"notes": ["Without the coupling, neither edge is a threefold level that lies clear of the other bands, so no split-off energy is given.", "Spins at the valence edge: the band's two branches lie 1.8 meV apart. The edge lies 0.112 Å⁻¹ from the zone-boundary point k = (1, 0, 0), where time reversal makes them meet, and under 1 meV higher than the band there. Near that point they have no splitting that is linear in k, or one with a coefficient under 0.05 eV Å. The fit gives about 0.008, which is too small to be resolved here.", "Spins at the conduction edge: the band's two branches lie within 1 meV of each other. The edge is a valley away from the k-points at which time reversal makes them meet, so it has no linear coefficient. Of such points the band comes nearest to the edge at the zone-boundary point k = (0.5, 0.5, 0), 60 meV higher, near which its branches part by 2αk, with α of 0.07 eV Å roughly along [3 −1 0], under 0.05 along [0 0 1], and next to nothing at right angles to both."]}, "run_times": {"this_property": ["r²SCAN+SOC single point with band energies (22 atoms, 3×3×3 k-mesh, with a search for the band edges over many further k-points): 36 s on 16 vCPUs (AMD EPYC)."]}}